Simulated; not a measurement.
{"formula": "Y6Pd2Ag", "space_group": "Immm", "property": "pair of antisites", "of": {"defect": "Ag and Pd on each other's sites", "charge": 0}, "method": {"name": "r²SCAN supercell, relaxed in a fixed cell", "program": "dft", "known_error": "It wasn't checked against measurement; in our tests larger cells changed it by up to 0.52 eV, and may change it by more where the two atoms aren't neighbours or leave their sites."}, "notes": ["Two nearby atoms of unlike elements, from among Ag, Pd and Y, were exchanged in a supercell of 54 atoms that repeats every 9.7 Å, and all atoms were relaxed in the fixed cell.", "An element's sites are numbered in the order in which the structure lists them."], "values": {"energy_to_exchange_two_nearby_atoms_eV": 0.4}, "structure": {"cell": {"a": 9.47, "b": 9.743, "c": 10.259}, "sites": [["Y", "8l", 0, 0.31, 0.2391], ["Y", "8m", 0.1992, 0, 0.1705], ["Y", "8n", 0.2852, 0.321, 0], ["Pd", "4g", 0, 0.1579, 0], ["Pd", "4i", 0, 0, 0.3674], ["Ag", "2b", 0, 0.5, 0.5], ["Ag", "2d", 0.5, 0, 0.5]], "relaxed_in": "r²SCAN", "starting_structure": "a calculated one from the Alexandria database"}, "ground_state": {"method": "r²SCAN", "program": "dft", "energy_above_hull_meV_per_atom": 20, "magnetic_order": "none"}, "notes_on_the_results": {"notes": ["The cheapest pair that stays exchanged is Ag2–Pd1 (3.33 Å), whose exchange takes 0.40 eV.", "The mean distance to the atoms that were nearest to each site goes from 3.18 to 3.16 Å with Pd on Ag2's site (8 Y, 1 Ag and 1 Pd, which end at 2.98 to 3.45 Å) and from 3.01 to 3.03 Å with Ag on Pd1's site (8 Y and 1 Pd, which end at 2.93 to 3.16 Å).", "A learned potential (PET-OMat) gave DFT its first guesses, and found no other low minimum by pushing the atoms around this pair, leaving aside any in which it goes back. Also relaxed: Ag2–Pd2 (4.93 Å), 0.02 eV higher; Ag1–Pd1 (4.98 Å), 0.21 eV higher; Ag1–Pd2 (5.06 Å), 0.23 eV higher; Ag2–Y1 (3.07 Å), 0.39 eV higher; Ag2–Y3 (3.21 Å), 0.84 eV higher; Pd1–Y3 (5.52 Å), 2.67 eV higher; Pd1–Y1 (5.18 Å), 2.87 eV higher; another Pd1–Y1 (5.18 Å), 2.87 eV higher; Pd2–Y2 (5.66 Å), 2.89 eV higher; Pd1–Y3 (5.39 Å), 3.09 eV higher; another Pd1–Y3 (5.39 Å), 3.09 eV higher. Part of that comparison is only on the relaxation's coarser k-points. Pd1–Y1 (2.87 Å), Pd1–Y3 (3.13 Å), Pd1–Y2 (3.00 Å), Pd2–Y3 (3.00 Å), Pd2–Y2 (2.76 Å), Pd2–Y1 (3.29 Å), Pd2–Y2 (5.10 Å), another Pd2–Y2 (5.10 Å) and Pd2–Y1 (5.04 Å) don't count, since on relaxing one of the two atoms goes back to its own site, or to another site of its element, or a like atom takes the site that it left. Further pairs were relaxed only with that potential, which puts Ag1–Y1 (3.25 Å), Ag2–Y2 (4.42 Å), Ag1–Y2 (3.34 Å) and Ag1–Y3 (3.73 Å) higher, though it can misrank them, but can't rule out Pd1–Y1 (5.45 Å), Pd1–Y2 (5.54 Å), Pd2–Y1 (5.20 Å) and Pd2–Y3 (5.59 Å)."]}, "run_times": {"this_property": ["The learned potential PET-OMat, relaxations of a supercell with an antisite pair, 2 runs (54 atoms): 38 s (16 defect positions) and 64 s (13 defect positions) on 16 vCPUs.", "r²SCAN relaxation in a fixed cell, 28 runs (54 atoms, 15 k-points): from 32 s (4 steps) to 8.7 min (spin-polarised, 4 steps) on 16 vCPUs, summing to 92 min.", "r²SCAN single point, 46 runs: from 77 s (18 atoms, 360 k-points) to 17 min (54 atoms, 15 k-points, spin-polarised) on 16 vCPUs, summing to 3.6 h.", "r²SCAN single point (18 atoms, 45 k-points): 18 s on 4 vCPUs (Intel Xeon).", "Together these used 83 vCPU-hours.", "Its runs, timed or not, include those on the perfect crystal."]}}